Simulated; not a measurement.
{"formula": "Ba2CdNpS5", "space_group": "Cmc2_1", "property": "orbital make-up of the electronic states", "method": {"name": "r²SCAN+rVV10, with Löwdin's projections of the states", "program": "our DFT code", "known_error": "In our tests on 61 crystals, our DFT code and VASP agreed within 0.05 eV on a centre and 1 point on a share nine times in ten, but another choice of orbitals often changes a share by 10 to 60% of itself, and typically moves a centre by 0.1 eV, or by 0.3 for an early metal's d and 0.7 for a metal's p."}, "notes": ["Our DFT code projects the states on free atoms' orbitals, made orthogonal by Löwdin's method, and our own script averages over energy, so counts and shares are approximate.", "A shell's centre is the mean energy of the middle 80% of its filled states, over all its element's atoms, and its marks are the means around their 10% and 90% points. Its count includes its share of the bonds, so a formally empty shell has one too.", "In our tests against measurement (in arXiv:1505.05245 and arXiv:2007.11150), r²SCAN put the d states of Zn and Cd 1.6 to 3.2 eV too high.", "Energies are from the valence-band top, and states are counted down to −12 eV, or −17 for Ba 5p, Cd 4d, Np 6d and S 3p. A shell may have gaps between its marks, so its centre is a mean and needn't be a level. Weight in a distant band can pull a mark far out, and the centre too.", "In reality the 5f states of Np are much changed by spin–orbit coupling and by correlation, which are left out, so their figures are only a rough guide.", "The shares of the highest filled and the lowest empty state are means over any states that are degenerate with them. Those within 0.3 eV can differ, since a flatter band nearby can outweigh that state.", "The rest of the states lies in shells that aren't named, such as most elements' outer s, or in no orbital, as between the atoms. Most metals' empty p shells aren't projected on, so their neighbours' counts and shares take in part of that weight.", "The empty d shell of Ba is projected on for the shares, and not for the counts.", "The d shells of Ba and Np are wide enough to take in part of the neighbours' states, so their weight in the filled states can be too high.", "These states are calculated without spin–orbit coupling, which would split Ba 5p.", "The remaining notes are on the crystal's structure and ground state.", "A partly filled 5f shell has several states in r²SCAN, and a calculation can end in one that is up to 0.1 eV per atom above the lowest, with another gap and another ranking of the magnetic orders.", "The ground state's moments on neptunium are the spins alone, without the orbital moments that spin–orbit coupling brings. The real moments on neptunium, and their order, may be quite different, or they may vanish.", "r²SCAN puts the filled 5f levels of neptunium too high and the empty ones too low, so the real gap may be much wider than r²SCAN's.", "With spin–orbit coupling a gap in r²SCAN+rVV10 is usually too narrow, so it needn't be nearer the real one than the gap without.", "r²SCAN+rVV10 can choose the wrong magnetic order, or give one to a crystal that really has none."], "caution": "The crystal's structure or ground state is in some doubt; see the notes after the results.", "values": {"filled_shells": {"Ba 5p": {"electrons_per_atom": 6.0, "centre_eV": -12.0, "lower_mark_eV": -12.8, "upper_mark_eV": -10.8}, "Cd 4d": {"electrons_per_atom": 10.0, "centre_eV": -7.8, "lower_mark_eV": -8.1, "upper_mark_eV": -7.5}, "Np 6d": {"electrons_per_atom": 2.3, "centre_eV": null, "lower_mark_eV": null, "upper_mark_eV": -1.6}, "Np 5f": {"electrons_per_atom": 3.9, "centre_eV": -0.78, "lower_mark_eV": -1.9, "upper_mark_eV": -0.2}, "S 3p": {"electrons_per_atom": 5.0, "centre_eV": -1.84, "lower_mark_eV": -3.4, "upper_mark_eV": -0.7}}, "shares_within_0.3_eV_of_the_valence_band_top_percent": {"Np 5f": 63, "S 3p": 33, "Ba 5d": 2, "Np 6d": 1, "the rest": 2}, "shares_within_0.3_eV_of_the_conduction_band_bottom_percent": {"Np 5f": 82, "S 3p": 10, "Np 6d": 3, "Ba 5d": 3, "the rest": 3}, "shares_of_the_highest_filled_state_percent": {"Np 5f": 51, "S 3p": 45, "Ba 5d": 1, "the rest": 2}, "shares_of_the_lowest_empty_state_percent": {"Np 5f": 89, "S 3p": 4, "Ba 5d": 3, "Np 6d": 1, "the rest": 3}, "other_spins_edge_below_the_valence_band_top_eV": 0.34, "other_spins_edge_above_the_conduction_band_bottom_eV": 0.79, "top_and_bottom_have_opposite_spins": false}, "structure": {"cell": {"a": 4.178, "b": 17.809, "c": 12.864}, "sites": [["Ba", "4a", 0, 0.109, 0], ["Ba", "4a", 0, 0.1285, 0.376], ["Cd", "4a", 0, 0.457, 0.2366], ["Np", "4a", 0, 0.2076, 0.6721], ["S", "4a", 0, 0.0579, 0.6299], ["S", "4a", 0, 0.2862, 0.035], ["S", "4a", 0, 0.3076, 0.3117], ["S", "4a", 0, 0.3549, 0.6844], ["S", "4a", 0, 0.4955, 0.9144]], "relaxed_in": "r²SCAN+rVV10", "starting_structure": "a calculated one from the Alexandria database"}, "ground_state": {"method": "r²SCAN+rVV10", "program": "our DFT code", "energy_above_hull_meV_per_atom": 0, "magnetic_order": "ferromagnetic", "kind_of_order_is_decided_in_this_method": false}, "notes_on_the_results": {"notes": ["Part of Np 6d lies far down, among the s bands, which pull its lower mark down to −12.1 eV, and can pull its centre too, which comes out at −4.22 eV, so neither is given as a value.", "The highest energy at which Ba 5p holds most of the states is −11.68 eV, with no empty range between that and the next filled states.", "The remaining notes are on the crystal's structure and ground state.", "The magnetic order is undecided, since the lowest states are too close to rank with confidence.", "The gap depends on the order: in r²SCAN+rVV10 and on the same k-points, another state, with opposed spins and no net moment, has a gap that is 0.08 eV wider."]}, "run_times": {"this_property": ["Our DFT code, r²SCAN+rVV10 single point with density of states, 2 runs (18 atoms, 108 k-points, 980-point k-mesh for the density of states, spin-polarised): 10 min each on 16 vCPUs (Intel Xeon).", "Of these, the runs added for the analysis of the shells (methods run: r²SCAN+rVV10) used 2.7 vCPU-hours.", "Of these, the runs added for the analysis of the band edges (methods run: r²SCAN+rVV10) used 2.7 vCPU-hours.", "A calculation may also rest on runs that weren't added for it."]}}